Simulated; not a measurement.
{"formula": "HfMn2Ge2", "space_group": "I4/mmm", "property": "Bader charges", "method": {"name": "r²SCAN, with Bader's analysis of the density", "program": "our DFT code", "known_error": "In our tests on over 100 crystals, our DFT code's and VASP's mean charges of an element differed by 0.01 e in the median, and by about 0.3 e at most, in perchlorates, where our DFT code's match a calculation with all the electrons."}, "notes": ["A Bader charge is not an oxidation state: in a salt it's usually smaller, and in an alloy it also counts how the atoms share the space.", "Our own script averages the atoms' charges, and gives any maximum of the density on a bond between two like atoms of a non-metal or metalloid to those atoms.", "Electrons between the atoms, as in an electride, count as an atom's unless the density has a maximum there.", "The values leave out spin–orbit coupling.", "The remaining notes are on the crystal's structure and ground state.", "r²SCAN can give a metal moments that are too large, or that the real one lacks, and can choose the wrong order."], "structure": {"cell": {"a": 3.753, "c": 10.94}, "sites": [["Hf", "2a", 0, 0, 0], ["Mn", "4d", 0, 0.5, 0.25], ["Ge", "4e", 0, 0, 0.3901]], "relaxed_in": "r²SCAN", "starting_structure": "a calculated one from the Open Quantum Materials Database"}, "values": {"mean_charges_e": {"Hf": 1.59, "Mn": 0.28, "Ge": -1.08}, "mean_basin_volumes_Å3": {"Hf": 15.0, "Mn": 12.4, "Ge": 18.7}}, "ground_state": {"method": "r²SCAN", "program": "our DFT code", "energy_above_hull_meV_per_atom": 110, "magnetic_order": "ferromagnetic"}, "run_times": {"this_property": ["Our DFT code, r²SCAN single point with Bader charges (5 atoms, 1,600 k-points, spin-polarised): 74 s on 4 vCPUs (Intel Xeon)."]}}